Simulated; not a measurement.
{"material": "amorphous SiO₂/largely crystalline HfO₂ with an oxide layer of 75% Gd and 25% Lu", "family": "dipole layers between amorphous silica and largely crystalline hafnia", "design": {"dopant": "Gd", "codopant": "Lu", "share": 25}, "added_cations_1e14_per_cm2": {"Gd": 5.44, "Lu": 1.81}, "method": "Learned potentials made this structure. NEP89 quenched the two films, and PET-MAD relaxed them, and then, with every mass set to 25 u, melted the middle of the stack at 5000 K, held it at 3200 K for 4.5 ps, cooled it to 1400 K in 9 ps and then to 100 K, and relaxed it. r²SCAN in VASP at 420 eV (PAW, Γ point, dipole correction) then relaxed it for up to 12 steps, towards 0.12 eV/Å. Atoms tagged 0 stayed where the potentials put them, and those tagged 2 moved as one body. A threshold shift is the vacuum step of a blank, which is the same stack with a layer of HfO₂, less this stack's. The learned potential is poor for open 4f shells, so it melted Y in place of Gd, and only the DFT relaxation tells the two apart. There Gd is trivalent, with its 4f electrons held in the core, so their levels are left out of the gap. Our DFT code has no PAW file of Eu, Gd or Yb with 4f in the core, so VASP calculated these cells. The undoped ones are our DFT code's.", "check_against_measurements": "This method missed its check: for six elements, differences between mean shifts were 0.32 V off, where 0.25 was allowed and predicting no change gives 0.44. That supports a large change's direction, and not its size. The other quantities are unchecked. Measured with Gd alone, in other stacks: about −0.35 V from a cap of unknown dose, though +0.11 V without the gate's silicon overlayer (Caraveo-Frescas et al., Applied Physics Letters, 2012). No measured shift was compared for Lu.", "limits": "There is no silicon channel, gate metal or fixed charge, and the layer was put at the interface by hand. The potentials have no explicit long-range electrostatics. PET-MAD's energies favour large dipoles more than r²SCAN's do, so it probably exaggerates differences between layers. The slab's free faces can set its gap. The melt's height is fixed by an assumed volume for each oxide, which the added thickness mostly repeats.", "note": "This is one small glass. Its step scatters from glass to glass by 0.6 to 1.2 V, depending on the layer, so only the mean of many is a prediction. A state's shares are of its weight inside VASP's PAW spheres, and another division would give other shares.", "zero_of_the_shifts": "The blank only adds HfO₂ to HfO₂, which should shift nothing, yet its vacuum step lies 0.26 ± 0.05 V from that of the stack with no layer, for an unknown cause. So the zero of these shifts is unsure by about that much, and those from the blank were mostly more negative than the measured ones.", "threshold_shift_of_all_cells_V": {"mean": -0.464, "standard_error": 0.085, "cells": 128, "mean_from_the_stack_with_no_layer": -0.2}, "r2SCAN": {"vacuum_step_hafnia_less_silica_eV": -2.185, "slab_gap_eV": 1.852, "highest_filled_state_shares": {"O": 0.97, "Si": 0.03, "Hf": 0.0, "Gd": 0.0, "Lu": 0.0}, "lowest_empty_state_shares": {"O": 0.14, "Si": 0.0, "Hf": 0.85, "Gd": 0.0, "Lu": 0.0}, "threshold_shift_V": 1.269, "largest_force_left_eV_per_angstrom": 0.424, "dopants": {"Gd": {"effective_coordination_number": 4.97, "oxygen_bond_angstrom": 2.286, "share_of_its_oxygens_on_Si": 0.38, "share_of_its_oxygens_on_Hf": 0.58}, "Lu": {"effective_coordination_number": 4.99, "oxygen_bond_angstrom": 2.211, "share_of_its_oxygens_on_Si": 0.4, "share_of_its_oxygens_on_Hf": 0.5}}, "Si_O_Si_bridges": 43, "oxygens_on_one_Si": 10, "O_O_bonds": 0}, "structure_from_the_learned_potentials": {"cell_angstrom": [10.5, 10.5, 30.0], "elements": "O O O O O O O O O O Si O O Si O Si O Si Si Si O O Si O Si Si O O O O O O O O O Si Si Si Si O O O O Si Si Si Si O O O O O O Si O Si Si Si O Si Si O O O Si O O O O O O O O O Hf O O Hf O O O O Hf Hf O Hf Hf O O O O O O O Hf Hf Hf O O O Hf O O O O Hf O O O O O Hf Hf O O O O Hf O O O Hf Hf O O Hf Hf O O O Hf O Hf O O Hf Hf O Hf O Hf O O O O O Gd Gd O O Gd Lu O Gd O O Gd O O O Gd O O Lu", "tags": "11111101011001100110110011000111111010000000110010101101010001010100000021221212222211112112111112211221111222121222221121212211222221111121221111111111111111111111", "positions_angstrom": [[3.883, 5.725, 10.524], [3.904, 6.723, 12.948], [9.43, 10.156, 11.223], [1.239, 0.49, 10.355], [9.943, 5.038, 11.116], [10.356, 4.179, 13.552], [4.453, 9.65, 7.067], [2.742, 2.162, 13.876], [8.537, 1.467, 6.618], [8.33, 7.181, 10.846], [3.46, 5.399, 12.054], [7.376, 3.233, 5.305], [0.946, 4.693, 7.307], [3.765, 2.459, 12.689], [5.686, 0.065, 10.848], [6.876, 3.673, 9.229], [5.668, 2.308, 6.83], [5.81, 0.168, 12.441], [1.68, 2.031, 10.552], [7.638, 4.477, 6.346], [7.511, 4.679, 10.286], [6.96, 2.112, 9.74], [7.037, 1.801, 6.09], [3.736, 7.984, 9.126], [1.588, 8.054, 16.97], [10.329, 10.272, 9.875], [4.227, 7.091, 6.719], [0.634, 2.072, 6.898], [2.06, 8.692, 7.2], [8.776, 8.62, 13.314], [1.862, 5.172, 12.175], [4.206, 4.049, 12.602], [7.358, 0.231, 12.863], [9.797, 0.524, 13.81], [0.74, 2.751, 11.715], [10.15, 5.696, 7.331], [7.776, 7.794, 14.27], [1.544, 3.213, 7.636], [5.978, 0.838, 9.477], [6.539, 0.26, 5.713], [0.088, 8.867, 9.033], [5.784, 6.479, 8.696], [7.687, 3.846, 7.844], [4.573, 2.698, 7.956], [5.156, 7.753, 12.657], [4.744, 6.935, 9.845], [0.469, 8.68, 7.451], [9.09, 5.178, 6.206], [5.475, 7.672, 11.088], [5.279, 3.87, 8.871], [0.996, 3.653, 15.856], [10.352, 9.984, 6.675], [3.159, 2.076, 11.222], [8.906, 10.163, 12.775], [9.738, 0.863, 8.805], [0.45, 4.348, 12.067], [5.798, 6.813, 7.088], [8.76, 5.804, 10.273], [4.536, 1.378, 8.912], [9.944, 0.983, 7.205], [3.575, 8.362, 7.537], [6.32, 7.164, 13.652], [6.461, 5.6, 6.259], [9.345, 5.19, 16.957], [6.073, 9.755, 6.93], [5.106, 1.537, 13.023], [9.519, 5.755, 8.824], [6.605, 8.215, 6.778], [3.15, 3.108, 7.295], [6.627, 10.364, 8.346], [1.504, 2.949, 9.224], [10.481, 7.232, 6.934], [4.628, 1.296, 22.877], [1.442, 5.188, 18.919], [1.126, 8.017, 24.267], [1.123, 9.271, 22.684], [6.306, 0.119, 17.053], [6.374, 5.433, 23.167], [6.518, 2.64, 17.884], [1.128, 6.546, 22.879], [6.374, 4.058, 24.637], [8.122, 9.273, 22.684], [9.875, 5.434, 23.167], [4.627, 2.766, 24.269], [5.975, 6.676, 17.076], [0.94, 3.911, 20.551], [9.742, 1.298, 19.473], [9.843, 5.252, 20.96], [8.125, 6.549, 22.877], [2.816, 7.917, 20.918], [7.831, 2.028, 19.998], [1.128, 4.02, 22.687], [6.359, 7.708, 20.727], [6.382, 10.284, 20.903], [2.902, 6.501, 19.523], [1.128, 9.202, 20.515], [3.098, 1.135, 19.141], [2.877, 1.618, 24.694], [2.875, 4.059, 24.645], [9.868, 10.375, 21.034], [8.322, 3.831, 20.628], [9.871, 1.62, 24.694], [2.877, 6.87, 24.695], [6.319, 4.834, 20.942], [4.39, 5.07, 18.984], [6.333, 6.354, 19.088], [1.544, 7.903, 18.673], [6.375, 9.31, 24.642], [8.126, 1.301, 22.868], [4.626, 6.548, 22.875], [2.962, 10.441, 20.98], [9.873, 0.183, 23.168], [4.488, 3.83, 20.583], [6.374, 6.867, 24.694], [9.875, 6.869, 24.693], [4.631, 9.272, 22.682], [4.622, 4.021, 22.686], [2.875, 0.184, 23.167], [7.308, 3.619, 15.662], [2.56, 2.789, 20.145], [1.124, 1.296, 22.884], [4.673, 9.002, 20.613], [4.627, 8.017, 24.267], [10.022, 7.945, 20.434], [2.876, 9.31, 24.636], [8.125, 2.767, 24.263], [6.411, 0.916, 18.99], [10.059, 2.537, 21.153], [8.125, 4.025, 22.681], [6.38, 1.616, 24.692], [8.124, 8.018, 24.268], [9.874, 4.061, 24.638], [6.378, 0.181, 23.166], [2.854, 5.156, 21.097], [4.922, 2.015, 19.951], [8.394, 3.432, 17.371], [8.166, 8.845, 20.512], [7.981, 7.562, 18.825], [1.125, 2.769, 24.271], [4.596, 10.172, 18.885], [2.876, 5.431, 23.172], [9.87, 9.311, 24.639], [4.55, 7.648, 18.965], [4.555, 4.27, 15.778], [8.292, 10.203, 18.965], [5.04, 9.34, 13.053], [10.446, 5.599, 15.244], [9.852, 6.312, 18.781], [1.127, 0.344, 19.125], [9.191, 1.514, 17.323], [0.645, 2.234, 14.244], [6.313, 5.468, 15.385], [1.674, 6.487, 16.427], [2.689, 4.217, 16.962], [3.469, 2.113, 17.414], [8.391, 6.391, 14.736], [5.413, 2.313, 16.089], [0.069, 8.604, 16.662], [9.969, 3.376, 18.965], [7.813, 4.86, 18.923], [8.669, 9.885, 16.74], [2.975, 8.819, 16.612], [7.292, 8.728, 15.503], [5.053, 8.763, 17.057]]}, "structure_after_r2SCAN": {"cell_angstrom": [10.5, 10.5, 30.0], "elements": "O O O O O O O O O O Si O O Si O Si O Si Si Si O O Si O Si Si O O O O O O O O O Si Si Si Si O O O O Si Si Si Si O O O O O O Si O Si Si Si O Si Si O O O Si O O O O O O O O O Hf O O Hf O O O O Hf Hf O Hf Hf O O O O O O O Hf Hf Hf O O O Hf O O O O Hf O O O O O Hf Hf O O O O Hf O O O Hf Hf O O Hf Hf O O O Hf O Hf O O Hf Hf O Hf O Hf O O O O O Gd Gd O O Gd Lu O Gd O O Gd O O O Gd O O Lu", "tags": "11111101011001100110110011000111111010000000110010101101010001010100000021221212222211112112111112211221111222121222221121212211222221111121221111111111111111111111", "positions_angstrom": [[3.84, 5.724, 10.501], [3.993, 6.652, 12.95], [9.588, 10.248, 11.285], [1.341, 0.452, 10.235], [10.014, 4.885, 11.04], [10.375, 4.04, 13.517], [4.453, 9.65, 7.067], [2.865, 2.155, 13.864], [8.537, 1.467, 6.618], [8.433, 7.087, 10.994], [3.496, 5.353, 12.04], [7.376, 3.233, 5.305], [0.946, 4.693, 7.307], [3.856, 2.418, 12.648], [5.704, 0.031, 10.834], [6.876, 3.673, 9.229], [5.668, 2.308, 6.83], [5.873, 0.108, 12.418], [1.761, 1.986, 10.511], [7.638, 4.477, 6.346], [7.528, 4.66, 10.292], [6.952, 2.11, 9.751], [7.037, 1.801, 6.09], [3.736, 7.984, 9.126], [1.935, 8.039, 16.725], [10.384, 10.282, 9.856], [4.227, 7.091, 6.719], [0.634, 2.072, 6.898], [2.06, 8.692, 7.2], [8.947, 8.581, 13.241], [1.901, 5.088, 12.247], [4.295, 4.001, 12.502], [7.428, 0.176, 12.826], [9.731, 0.429, 14.017], [0.827, 2.643, 11.707], [10.15, 5.696, 7.331], [7.932, 7.693, 14.117], [1.544, 3.213, 7.636], [5.978, 0.838, 9.477], [6.539, 0.26, 5.713], [0.088, 8.867, 9.033], [5.784, 6.479, 8.696], [7.687, 3.846, 7.844], [4.573, 2.698, 7.956], [5.24, 7.682, 12.632], [4.731, 6.919, 9.83], [0.469, 8.68, 7.451], [9.09, 5.178, 6.206], [5.493, 7.638, 11.058], [5.279, 3.87, 8.871], [1.221, 3.682, 15.754], [10.352, 9.984, 6.675], [3.234, 2.009, 11.199], [8.982, 10.143, 12.791], [9.738, 0.863, 8.805], [0.494, 4.232, 12.04], [5.798, 6.813, 7.088], [8.809, 5.759, 10.308], [4.536, 1.378, 8.912], [9.944, 0.983, 7.205], [3.575, 8.362, 7.537], [6.468, 7.07, 13.533], [6.461, 5.6, 6.259], [9.602, 5.186, 16.718], [6.073, 9.755, 6.93], [5.2, 1.491, 13.019], [9.519, 5.755, 8.824], [6.605, 8.215, 6.778], [3.15, 3.108, 7.295], [6.627, 10.364, 8.346], [1.504, 2.949, 9.224], [10.481, 7.232, 6.934], [4.919, 1.195, 22.582], [1.722, 5.142, 18.688], [1.417, 7.916, 23.972], [1.414, 9.17, 22.389], [6.561, 0.113, 16.782], [6.665, 5.332, 22.872], [6.814, 2.598, 17.651], [1.419, 6.444, 22.584], [6.665, 3.957, 24.342], [8.413, 9.172, 22.389], [10.166, 5.333, 22.872], [4.918, 2.664, 23.974], [6.264, 6.58, 16.868], [1.239, 3.824, 20.27], [10.032, 1.226, 19.176], [10.137, 5.153, 20.708], [8.416, 6.447, 22.582], [3.108, 7.851, 20.648], [8.137, 1.945, 19.727], [1.419, 3.919, 22.392], [6.634, 7.652, 20.48], [6.694, 10.212, 20.621], [3.188, 6.452, 19.257], [1.419, 9.146, 20.229], [3.407, 1.048, 18.858], [3.168, 1.517, 24.4], [3.166, 3.958, 24.35], [10.15, 10.316, 20.741], [8.619, 3.736, 20.358], [10.162, 1.518, 24.399], [3.168, 6.768, 24.4], [6.597, 4.752, 20.667], [4.667, 5.001, 18.714], [6.618, 6.279, 18.864], [1.837, 7.884, 18.425], [6.666, 9.208, 24.347], [8.417, 1.2, 22.574], [4.916, 6.447, 22.58], [3.25, 10.37, 20.701], [10.164, 0.082, 22.873], [4.766, 3.752, 20.293], [6.665, 6.766, 24.399], [10.166, 6.768, 24.398], [4.922, 9.171, 22.387], [4.913, 3.92, 22.391], [3.166, 0.082, 22.872], [7.611, 3.532, 15.431], [2.853, 2.744, 19.798], [1.415, 1.195, 22.589], [4.972, 8.922, 20.336], [4.918, 7.916, 23.972], [10.308, 7.901, 20.199], [3.167, 9.209, 24.341], [8.416, 2.666, 23.968], [6.708, 0.863, 18.722], [10.369, 2.449, 20.85], [8.416, 3.924, 22.386], [6.671, 1.515, 24.397], [8.415, 7.917, 23.973], [10.165, 3.96, 24.343], [6.669, 0.08, 22.871], [3.155, 5.084, 20.817], [5.203, 1.928, 19.707], [8.674, 3.414, 17.124], [8.451, 8.809, 20.218], [8.249, 7.491, 18.616], [1.416, 2.668, 23.976], [4.913, 10.096, 18.631], [3.167, 5.33, 22.877], [10.161, 9.209, 24.344], [4.846, 7.573, 18.715], [4.854, 4.136, 15.467], [8.596, 10.158, 18.638], [5.149, 9.268, 13.058], [10.745, 5.653, 15.032], [10.148, 6.241, 18.589], [1.42, 0.289, 18.854], [9.525, 1.525, 17.0], [0.774, 2.162, 14.3], [6.586, 5.354, 15.21], [2.072, 6.47, 16.22], [3.05, 4.146, 16.741], [3.797, 2.002, 17.174], [8.585, 6.318, 14.582], [5.737, 2.147, 15.789], [0.433, 8.569, 16.32], [10.232, 3.335, 18.709], [8.104, 4.802, 18.683], [9.043, 9.901, 16.282], [3.313, 8.852, 16.428], [7.44, 8.64, 15.349], [5.392, 8.698, 16.809]]}, "run_times": ["melt and quench of 2 cells with the learned potential PET-MAD, 64 runs (164 atoms): 1,991 to 5,593 s each on 4 vCPUs (AMD EPYC, Intel Xeon).", "r²SCAN relaxation in VASP, 128 runs (164 atoms): 2,190 to 6,919 s each on 16 vCPUs (AMD EPYC, Intel Xeon).", "a step, with no result as it stopped with an error, 8 runs: 3,705 to 4,633 s each on 16 vCPUs (AMD EPYC, Intel Xeon)."]}